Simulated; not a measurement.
{"material": "TiOs on GaN(0001)", "family": "contacts to nitride semiconductors", "design": {"semiconductor": "GaN", "face": "(0001)", "contact": "TiOs"}, "name": "TiOs on GaN(0001)", "semiconductor": "GaN", "semiconductor_face": "(0001)", "contact": "TiOs", "contact_structure": "relaxed from COD 1537945", "contact_space_group": "Pm-3m", "spin": "none, so any magnetic order is left out", "terminating_element": null, "segregated_element": null, "method": "Periodic cells of alternating semiconductor and contact, each with two interfaces and its own orientation of the contact, which takes the strain. The learned potential PET-MAD chose each cell's endings and arrangement. Our DFT code then relaxed all but the semiconductor's middle in r²SCAN (PAW, 480 eV). A barrier joins r²SCAN's Fermi level to the bulk's HSE06 band edges through the electrostatic potential in that middle, with spin–orbit coupling in the valence edge. It is the named face's, and the interface energy is the mean of that face's and the opposite one's. The interface energy is against the bulk semiconductor and the strained contact, whose strain energy is the learned potential's, at the chemical potentials given, which are in the middle of any range that is left free, and against the pure element for any added atoms. That with no reservoir has each cell at the potentials that favour it least, of those that the two crystals allow. A relaxation has settled once its forces are under 0.12 eV/Å and the next step promises under 0.03 eV, or once they are under 0.35 eV/Å and two steps have gained under 0.03 eV.", "check_against_measurements": {"summary": "This method failed its comparison with measurements on such contacts. Against published electron barriers of 13 contacts on GaN and AlN, it was 1.16 eV off (root mean square), though studies of n-type and p-type layers differ by more than that among themselves. Within one study, the difference between two contacts was 1.00 eV off, which is worse than the 0.42 eV of predicting none. AlGaN₂, BN, most compounds and interface energies are unchecked. That comparison came before the search was made to favour stoichiometric faces, and a rerun of most of its cases was still worse than predicting none. The calculated gaps of GaN and AlN are 3.15 and 5.61 eV, against a measured 3.43 (Liu et al., MRS Proceedings) and 6.02 (Physical Review B 82, 075208, 2010). So these values are this method's, and aren't known to be a real contact's.", "properties": {}}, "notes": ["on this polar face the barrier is rough, as the potential's slope in the semiconductor's middle is followed in a straight line to the face", "every interface is clean and at 0 K; the search lets the outer 3 to 4 Å of each crystal mix, which for a reactive metal can take up most or all of the contact, as that may be only 11 Å thick", "the search is short and can miss the lowest arrangement, and the barriers have no image lowering or band bending", "the k-mesh is shifted to leave out the zone's centre, so states at a band's very edge aren't sampled; a negative barrier means that the Fermi level lies in the band, and its size is rough", "VASP supplied the band edges' small steps from the k-mesh to the true extrema, and the spin–orbit shift", "in choosing the cells, any more or less N than a stoichiometric face has was priced at whichever end of the semiconductor's range of chemical potentials favours it least", "the search could add or remove outer atoms, so the element that meets the contact needn't be the one that usually ends this face"], "caution": "Some of these results are doubtful; see the notes after them.", "electron_barrier_eV": 0.37, "hole_barrier_eV": 2.78, "hse06_band_gap_eV": 3.15, "interface_energy_J_per_m2": 2.01, "interface_energy_with_no_reservoir_J_per_m2": 3.26, "values_are": "means over the cells", "cells_without_a_result": 0, "barrier_standard_error_eV": 0.27, "barrier_standard_error_is": "from the 0.27 eV by which such a contact's cells usually scatter", "chemical_potentials_against_the_elements_eV": {"Ga": -0.65, "N": -0.65, "Ti": -0.81, "Os": -0.81}, "cells": [{"contact_face": "(111)", "contact_strains_percent": [-3.2, -3.2], "area_angstrom2": 61.6, "formula": "Ga56N62Os23Ti30", "electron_barrier_eV": 0.37, "hole_barrier_eV": 2.78, "interface_energy_J_per_m2": 2.01, "rough_electron_barrier_at_the_opposite_face_eV": 0.99, "depth_of_the_deepest_atom_whose_bonding_differs_from_the_bulks_angstrom": 5.5, "k_mesh": [4, 4, 1], "largest_force_eV_per_angstrom": 0.054, "relaxation_settled": true, "thickest_mixed_layer_angstrom": 3.1, "contact_atoms": 53, "contact_atoms_over_3.6_angstrom_from_the_semiconductors": 26, "structure_from_the_learned_potential": {"lattice_angstrom": [[-1.594, 8.284, 0.0], [-6.377, -5.523, 0.0], [-2.731, -4.994, 34.913]], "species": ["Os", "Os", "Os", "Os", "Ti", "Ti", "Ti", "Ti", "Os", "Os", "Os", "Os", "Ga", "Ti", "Ti", "Ti", "Ti", "N", "N", "N", "N", "N", "N", "N", "Ga", "Ga", "Ga", "Ga", "Ti", "Ga", "Ga", "N", "N", "N", "N", "N", "N", "N", "Ga", "Ga", "Ga", "Ga", "Ga", "Ga", "Ga", "N", "N", "N", "N", "N", "N", "N", "Ga", "Ga", "Ga", "Ga", "Ga", "Ga", "Ga", "N", "N", "N", "N", "N", "N", "N", "Ga", "Ga", "Ga", "Ga", "Ga", "Ga", "Ga", "N", "N", "N", "N", "N", "N", "N", "Ga", "Ga", "Ga", "Ga", "Ga", "Ga", "Ga", "N", "N", "N", "N", "N", "N", "N", "Ga", "Ga", "Ga", "Ga", "Ga", "Ga", "Ga", "N", "N", "N", "N", "N", "N", "N", "Ga", "Ga", "Ga", "Ga", "Ga", "Ga", "Ga", "Ga", "N", "N", "N", "N", "Ga", "Ga", "Ga", "N", "N", "Ga", "Ga", "Ga", "N", "Ti", "N", "N", "Ti", "N", "N", "N", "Ti", "N", "Ti", "Ti", "Os", "Os", "Os", "Ti", "Ti", "Ti", "Ti", "Os", "Os", "Os", "Os", "Ti", "Ti", "Ti", "Ti", "Os", "Os", "Os", "Os", "Ti", "Ti", "Ti", "Ti", "Os", "Os", "Os", "Os", "Ti", "Ti", "Ti", "Ti"], "cartesian_positions_angstrom": [[-4.214, 3.994, -15.724], [-6.604, -2.914, -15.65], [-3.398, -0.146, -15.637], [-7.402, 1.236, -15.626], [-6.627, 3.534, -14.665], [-2.644, 2.145, -14.685], [-5.754, -0.634, -14.673], [-3.408, 6.317, -14.595], [-1.77, 4.459, -13.97], [-5.073, 1.681, -13.836], [-1.018, 0.385, -13.809], [-4.225, -2.48, -13.799], [-4.07, 3.991, -13.097], [-3.373, -0.065, -12.816], [-0.585, 2.755, -12.633], [-7.207, 0.825, -12.578], [-6.452, 3.598, -11.874], [-3.228, 0.001, -10.8], [-6.448, 0.034, -10.764], [-1.531, 2.735, -10.747], [-7.843, 2.727, -10.73], [-4.851, -2.896, -10.724], [-4.876, 2.905, -10.571], [-3.18, 5.542, -10.522], [-3.211, 1.882, -10.2], [-4.849, -0.949, -10.208], [-1.573, -0.878, -10.16], [-1.605, 4.574, -10.067], [-4.74, 4.719, -9.955], [-6.452, -3.707, -9.902], [-6.333, 1.752, -9.884], [-4.788, -0.938, -8.209], [-3.198, 1.852, -8.196], [-1.577, -0.876, -8.164], [-1.576, 4.586, -8.106], [-6.388, -3.692, -8.023], [-6.369, 1.817, -8.004], [-4.775, 4.627, -8.013], [-3.194, 0.008, -7.531], [-3.143, 5.569, -7.474], [-4.755, 2.751, -7.436], [-1.635, 2.761, -7.446], [-6.361, -0.048, -7.439], [-4.795, -2.73, -7.427], [-1.606, 8.27, -7.409], [-4.785, -2.751, -5.5], [-6.369, -0.013, -5.505], [-3.193, 0.0, -5.56], [-4.775, 2.758, -5.503], [-0.001, -0.001, -5.485], [-1.606, 2.758, -5.51], [-3.177, 5.536, -5.524], [-6.38, -3.676, -4.859], [-1.596, 4.602, -4.862], [-4.771, -0.914, -4.858], [-6.372, 1.836, -4.862], [-1.604, -0.915, -4.864], [-3.189, 1.829, -4.861], [-4.772, 4.607, -4.874], [-6.377, -3.682, -2.917], [-1.594, 4.602, -2.917], [-4.783, -0.92, -2.917], [-6.377, 1.841, -2.917], [-1.594, -0.92, -2.917], [-3.188, 1.841, -2.917], [-4.783, 4.602, -2.917], [-4.783, -2.761, -2.277], [-6.377, 0.0, -2.277], [-3.188, 0.0, -2.277], [-4.783, 2.761, -2.277], [0.0, 0.0, -2.277], [-1.594, 2.761, -2.277], [-3.188, 5.522, -2.277], [-4.783, -2.761, -0.32], [-6.377, 0.0, -0.32], [-3.188, 0.0, -0.32], [-4.783, 2.761, -0.32], [0.0, 0.0, -0.32], [-1.594, 2.761, -0.32], [-3.188, 5.522, -0.32], [-6.377, -3.682, 0.32], [-1.594, 4.602, 0.32], [-4.783, -0.92, 0.32], [-6.377, 1.841, 0.32], [-1.594, -0.92, 0.32], [-3.188, 1.841, 0.32], [-4.783, 4.602, 0.32], [-6.377, -3.682, 2.277], [-1.594, 4.602, 2.277], [-4.783, -0.92, 2.277], [-6.377, 1.841, 2.277], [-1.594, -0.92, 2.277], [-3.188, 1.841, 2.277], [-4.783, 4.602, 2.277], [-4.783, -2.761, 2.917], [-6.377, 0.0, 2.917], [-3.188, 0.0, 2.917], [-4.783, 2.761, 2.917], [0.0, 0.0, 2.917], [-1.594, 2.761, 2.917], [-3.188, 5.522, 2.917], [-4.768, -2.748, 4.957], [-6.402, -0.02, 4.947], [-3.226, -0.016, 4.894], [-4.768, 2.733, 4.914], [0.066, 0.008, 4.815], [-1.57, 2.8, 4.823], [-3.258, 5.514, 4.935], [-6.382, -3.676, 5.188], [-1.661, 4.613, 5.557], [-4.794, -0.906, 5.626], [-6.349, 1.823, 5.567], [-1.599, -0.88, 5.527], [-3.142, 1.819, 5.583], [-4.827, 4.529, 5.621], [-0.547, -0.279, 7.592], [-1.849, 4.426, 7.54], [-6.637, 1.755, 7.532], [-5.12, 4.397, 7.664], [-4.969, -1.03, 7.665], [-2.186, 2.405, 7.706], [-3.483, 5.14, 8.316], [-6.647, -0.089, 8.16], [-6.788, -3.925, 8.217], [-1.828, -1.197, 8.731], [-5.108, -2.886, 8.282], [-3.55, -0.282, 8.82], [-5.329, 2.647, 8.681], [-3.6, 1.658, 8.881], [-2.353, 6.511, 10.312], [-6.866, 0.276, 10.08], [-3.556, 4.989, 10.289], [-6.836, -4.01, 10.265], [-5.325, -2.763, 10.298], [-5.484, 2.728, 10.703], [-3.752, -0.439, 10.845], [-3.628, 1.758, 10.839], [-1.655, 2.862, 10.892], [-3.532, -2.394, 11.082], [-6.557, -1.325, 11.083], [-6.269, 1.231, 11.894], [-2.0, -0.16, 12.028], [-2.888, 4.132, 12.019], [-5.413, 3.529, 12.618], [-4.54, -0.409, 12.823], [-1.344, 2.171, 12.891], [-2.137, 6.345, 13.0], [-3.766, 1.809, 13.729], [-2.992, -2.392, 13.726], [-6.098, -5.158, 13.785], [-6.929, -1.027, 13.779], [-6.129, 1.324, 14.694], [-2.99, 4.048, 14.709], [-5.324, -2.852, 14.557], [-2.166, -0.079, 14.702], [-5.338, 3.604, 15.597], [-2.162, 6.351, 15.637], [-4.545, -0.531, 15.594], [-1.365, 2.215, 15.608], [-6.933, -1.01, 16.518], [-3.762, 1.77, 16.549], [-6.128, -5.129, 16.521], [-2.974, -2.392, 16.523], [-6.144, 1.308, 17.451], [-2.96, 4.06, 17.448], [-5.347, -2.845, 17.411], [-2.15, -0.084, 17.442], [-1.372, 2.212, 18.39], [-4.542, -0.53, 18.36], [-2.154, 6.368, 18.426], [-5.348, 3.599, 18.422]]}, "structure_relaxed_in_r2scan": {"lattice_angstrom": [[-1.594, 8.284, 0.0], [-6.377, -5.523, 0.0], [-2.724, -4.988, 34.852]], "species": ["Os", "Os", "Os", "Os", "Ti", "Ti", "Ti", "Ti", "Os", "Os", "Os", "Os", "Ga", "Ti", "Ti", "Ti", "Ti", "N", "N", "N", "N", "N", "N", "N", "Ga", "Ga", "Ga", "Ga", "Ti", "Ga", "Ga", "N", "N", "N", "N", "N", "N", "N", "Ga", "Ga", "Ga", "Ga", "Ga", "Ga", "Ga", "N", "N", "N", "N", "N", "N", "N", "Ga", "Ga", "Ga", "Ga", "Ga", "Ga", "Ga", "N", "N", "N", "N", "N", "N", "N", "Ga", "Ga", "Ga", "Ga", "Ga", "Ga", "Ga", "N", "N", "N", "N", "N", "N", "N", "Ga", "Ga", "Ga", "Ga", "Ga", "Ga", "Ga", "N", "N", "N", "N", "N", "N", "N", "Ga", "Ga", "Ga", "Ga", "Ga", "Ga", "Ga", "N", "N", "N", "N", "N", "N", "N", "Ga", "Ga", "Ga", "Ga", "Ga", "Ga", "Ga", "Ga", "N", "N", "N", "N", "Ga", "Ga", "Ga", "N", "N", "Ga", "Ga", "Ga", "N", "Ti", "N", "N", "Ti", "N", "N", "N", "Ti", "N", "Ti", "Ti", "Os", "Os", "Os", "Ti", "Ti", "Ti", "Ti", "Os", "Os", "Os", "Os", "Ti", "Ti", "Ti", "Ti", "Os", "Os", "Os", "Os", "Ti", "Ti", "Ti", "Ti", "Os", "Os", "Os", "Os", "Ti", "Ti", "Ti", "Ti"], "cartesian_positions_angstrom": [[-4.204, 3.968, -15.711], [-6.593, -2.939, -15.643], [-3.393, -0.178, -15.627], [-7.387, 1.201, -15.628], [-6.612, 3.496, -14.636], [-2.64, 2.124, -14.671], [-5.765, -0.67, -14.68], [-3.389, 6.265, -14.569], [-1.749, 4.435, -13.942], [-5.05, 1.631, -13.854], [-1.01, 0.321, -13.828], [-4.24, -2.522, -13.821], [-4.068, 3.946, -13.095], [-3.364, -0.107, -12.861], [-0.59, 2.69, -12.663], [-7.227, 0.866, -12.631], [-6.501, 3.64, -11.892], [-3.229, -0.008, -10.818], [-6.449, 0.05, -10.77], [-1.531, 2.732, -10.756], [-7.857, 2.742, -10.669], [-4.854, -2.873, -10.672], [-4.862, 2.885, -10.564], [-3.184, 5.536, -10.497], [-3.204, 1.869, -10.23], [-4.855, -0.929, -10.213], [-1.583, -0.881, -10.169], [-1.596, 4.574, -10.099], [-4.747, 4.703, -9.991], [-6.463, -3.703, -9.893], [-6.339, 1.758, -9.899], [-4.791, -0.927, -8.186], [-3.196, 1.85, -8.187], [-1.587, -0.88, -8.144], [-1.578, 4.584, -8.098], [-6.389, -3.689, -8.003], [-6.372, 1.821, -7.997], [-4.786, 4.619, -8.025], [-3.198, 0.012, -7.533], [-3.155, 5.559, -7.497], [-4.759, 2.754, -7.453], [-1.636, 2.762, -7.452], [-6.367, -0.044, -7.449], [-4.791, -2.73, -7.443], [-1.61, 8.267, -7.421], [-4.784, -2.752, -5.497], [-6.372, -0.012, -5.497], [-3.195, 0.002, -5.546], [-4.775, 2.761, -5.499], [-0.001, -0.002, -5.48], [-1.607, 2.759, -5.499], [-3.18, 5.534, -5.522], [-6.381, -3.677, -4.871], [-1.599, 4.604, -4.873], [-4.775, -0.915, -4.868], [-6.373, 1.836, -4.873], [-1.605, -0.917, -4.876], [-3.191, 1.831, -4.87], [-4.773, 4.608, -4.883], [-6.377, -3.682, -2.917], [-1.594, 4.602, -2.917], [-4.783, -0.92, -2.917], [-6.377, 1.841, -2.917], [-1.594, -0.92, -2.917], [-3.188, 1.841, -2.917], [-4.783, 4.602, -2.917], [-4.783, -2.761, -2.277], [-6.377, 0.0, -2.277], [-3.188, 0.0, -2.277], [-4.783, 2.761, -2.277], [0.0, 0.0, -2.277], [-1.594, 2.761, -2.277], [-3.188, 5.522, -2.277], [-4.783, -2.761, -0.32], [-6.377, 0.0, -0.32], [-3.188, 0.0, -0.32], [-4.783, 2.761, -0.32], [0.0, 0.0, -0.32], [-1.594, 2.761, -0.32], [-3.188, 5.522, -0.32], [-6.377, -3.682, 0.32], [-1.594, 4.602, 0.32], [-4.783, -0.92, 0.32], [-6.377, 1.841, 0.32], [-1.594, -0.92, 0.32], [-3.188, 1.841, 0.32], [-4.783, 4.602, 0.32], [-6.377, -3.682, 2.277], [-1.594, 4.602, 2.277], [-4.783, -0.92, 2.277], [-6.377, 1.841, 2.277], [-1.594, -0.92, 2.277], [-3.188, 1.841, 2.277], [-4.783, 4.602, 2.277], [-4.783, -2.761, 2.917], [-6.377, 0.0, 2.917], [-3.188, 0.0, 2.917], [-4.783, 2.761, 2.917], [0.0, 0.0, 2.917], [-1.594, 2.761, 2.917], [-3.188, 5.522, 2.917], [-4.774, -2.745, 4.942], [-6.401, -0.015, 4.932], [-3.223, -0.009, 4.877], [-4.771, 2.737, 4.896], [0.069, 0.016, 4.804], [-1.565, 2.8, 4.815], [-3.254, 5.513, 4.914], [-6.386, -3.678, 5.23], [-1.66, 4.611, 5.552], [-4.793, -0.902, 5.627], [-6.354, 1.83, 5.563], [-1.598, -0.883, 5.534], [-3.148, 1.827, 5.582], [-4.832, 4.533, 5.616], [-0.542, -0.284, 7.585], [-1.835, 4.427, 7.524], [-6.632, 1.766, 7.517], [-5.116, 4.407, 7.635], [-4.967, -1.016, 7.647], [-2.182, 2.416, 7.706], [-3.48, 5.144, 8.298], [-6.635, -0.076, 8.158], [-6.782, -3.921, 8.166], [-1.81, -1.196, 8.745], [-5.098, -2.87, 8.277], [-3.538, -0.265, 8.826], [-5.314, 2.653, 8.682], [-3.574, 1.683, 8.888], [-2.338, 6.48, 10.289], [-6.858, 0.269, 10.061], [-3.58, 4.989, 10.255], [-6.821, -4.002, 10.241], [-5.317, -2.738, 10.282], [-5.493, 2.739, 10.697], [-3.748, -0.391, 10.851], [-3.597, 1.78, 10.854], [-1.661, 2.836, 10.874], [-3.485, -2.372, 11.054], [-6.593, -1.337, 11.079], [-6.176, 1.183, 11.88], [-1.944, -0.166, 12.0], [-2.888, 4.13, 11.996], [-5.398, 3.538, 12.608], [-4.49, -0.441, 12.829], [-1.317, 2.153, 12.883], [-2.09, 6.331, 12.967], [-3.75, 1.785, 13.728], [-2.959, -2.413, 13.714], [-6.085, -5.176, 13.77], [-6.892, -1.054, 13.766], [-6.112, 1.296, 14.686], [-2.966, 4.04, 14.68], [-5.292, -2.863, 14.528], [-2.134, -0.108, 14.687], [-5.315, 3.584, 15.57], [-2.139, 6.328, 15.611], [-4.519, -0.553, 15.564], [-1.34, 2.192, 15.575], [-6.916, -1.035, 16.488], [-3.737, 1.748, 16.516], [-6.106, -5.152, 16.491], [-2.949, -2.414, 16.508], [-6.126, 1.281, 17.411], [-2.935, 4.039, 17.409], [-5.329, -2.865, 17.383], [-2.131, -0.111, 17.402], [-1.353, 2.184, 18.339], [-4.526, -0.555, 18.312], [-2.132, 6.345, 18.367], [-5.327, 3.572, 18.373]]}}], "notes_on_the_results": {"notes": ["in cell 1 one or more of the contact's atoms have at least four N neighbours, as in their nitride, which the mixed layer's thickness can miss; the barrier is that of this reacted interface", "in cell 1 the two interfaces together hold much more N than the semiconductor's formula gives, as the search could add and remove atoms; a real contact with less N to draw on could have another barrier", "in its cell the two crystals have mixed, so the interface isn't abrupt: the barrier there is that of the mixed layer found, and not of the contact's own crystal and face, and the interface energy includes the heat of that reaction, as far as this thin cell and short search let it go", "the search could add or remove atoms at the chemical potentials given, as if from a reservoir, and the interface energy includes what that gained; had the two crystals been their only source, with pure elements left over, the same cells would give 3.26 J/m², or less if those elements reacted in turn"]}, "run_times": ["structure search with the learned potential PET-MAD (171 atoms): 1,228 s on 16 vCPUs (AMD EPYC).", "r²SCAN relaxation in our DFT code (171 atoms): 405 s on 16 vCPUs (Intel Xeon).", "r²SCAN single point in our DFT code (171 atoms): 1,564 s on 16 vCPUs (Intel Xeon)."]}